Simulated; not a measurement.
{"formula": "Ca5Al6O14", "space_group": "Cmc2_1", "property": "Seebeck coefficient against doping and temperature", "of": {"carriers": "electrons"}, "method": {"name": "Boltzmann equation at a constant relaxation time, on r²SCAN's bands with spin–orbit coupling", "program": "The DFT code and BoltzTraP2 26.3.1", "known_error": "In our only tests with gaps over 1 eV in r²SCAN, on three oxides and TiCoSb, whose gaps reach 2.2 eV, it fell short of all 14 measured coefficients, typically by a third. Our checks add no k-points between the lines that a note describes, so a value can occasionally be off by several times what they show, above all where many bands cross near an edge, as in a supercell."}, "notes": ["Each mass is that of one parabolic band with as many electrons and the same conductivity or Seebeck coefficient.", "The values without an axis are for grains of all orientations side by side.", "While one sign of carrier conducts, the coefficient depends on how the relaxation time changes with energy, and not on its length. The second set of values has scattering in proportion to the density of states, which in doped crystals missed measurements by more, nearly always falling short, and sometimes had the wrong sign.", "The highest power factor is sought among the dopings of 10¹⁷ to 10²¹ per cm³ that give the coefficient the carriers' own sign, and leave the Fermi level within 0.5 eV of the gap.", "Doping only moves the Fermi level in the static crystal's bands, which is crude at 10²¹ per cm³. Phonon drag and polarons are left out, and whether the crystal can be so doped or so heated isn't calculated.", "The remaining notes are on the crystal's structure and ground state.", "The gap in r²SCAN is typically 20 to 30% too narrow, by our tests."], "values": {"net_doping_per_cm3": [1e+18, 1e+19, 1e+20, 1e+21], "seebeck_coefficient_microvolt_per_K": {"300 K": [-391, -201, -62, null], "600 K": [-481, -286, -115, null], "900 K": [-534, -338, -156, null]}, "seebeck_coefficient_with_scattering_by_density_of_states_microvolt_per_K": {"300 K": [-346, -161, -39, null], "600 K": [-433, -240, -79, null], "900 K": [-484, -289, -112, null]}, "seebeck_coefficient_by_axis_microvolt_per_K": {"a": {"300 K": [null, -201, -62, null], "600 K": [-481, -286, -115, null], "900 K": [-534, -338, -156, null]}, "b": {"300 K": [-391, -201, -62, null], "600 K": [-481, -286, -115, null], "900 K": [-534, -338, -156, null]}, "c": {"300 K": [null, null, -62, null], "600 K": [-481, -286, -115, null], "900 K": [-534, -338, -156, null]}}, "conductivity_over_relaxation_time_1e18_per_ohm_m_s": {"300 K": [0.062, 0.61, 5.8, null], "600 K": [0.06, 0.6, 5.7, null], "900 K": [0.058, 0.58, 5.6, null]}, "conductivity_over_relaxation_time_by_axis_1e18_per_ohm_m_s": {"a": {"300 K": [null, 0.62, 5.9, null], "600 K": [0.06, 0.6, 5.8, null], "900 K": [0.059, 0.58, 5.6, null]}, "b": {"300 K": [0.064, 0.64, 6.1, null], "600 K": [0.062, 0.62, 6.0, null], "900 K": [0.06, 0.6, 5.8, null]}, "c": {"300 K": [null, null, 5.5, null], "600 K": [0.057, 0.56, 5.4, null], "900 K": [0.055, 0.55, 5.3, null]}}, "fermi_level_above_the_conduction_band_bottom_eV": {"300 K": [-0.05, 0.02, 0.17, null], "600 K": [-0.16, -0.03, 0.15, null], "900 K": [-0.29, -0.1, 0.13, null]}, "conductivity_mass_in_electron_masses": {"300 K": [0.46, 0.46, 0.48, null], "600 K": [0.47, 0.47, 0.49, null], "900 K": [0.49, 0.49, 0.5, null]}, "seebeck_mass_in_electron_masses": {"300 K": [0.45, 0.45, 0.46, null], "600 K": [0.45, 0.45, 0.46, null], "900 K": [0.46, 0.46, 0.46, null]}, "highest_power_factor_over_relaxation_time_1e10_W_per_m_K2_s": {"300 K": 2.8, "600 K": 7.7, "900 K": 14}, "doping_at_that_power_factor_per_cm3": {"300 K": 3e+19, "600 K": 7e+19, "900 K": 1e+20}, "seebeck_coefficient_at_that_power_factor_microvolt_per_K": {"300 K": -130, "600 K": -137, "900 K": -136}, "gap_of_these_bands_eV": 4.99}, "structure": {"cell": {"a": 11.265, "b": 10.978, "c": 10.284}, "sites": [["Ca", "4a", 0, 0.0246, 0], ["Ca", "8b", 0.1417, 0.3182, 0.0423], ["Ca", "8b", 0.1586, 0.3936, 0.4917], ["Al", "4a", 0, 0.201, 0.3018], ["Al", "4a", 0, 0.4988, 0.7784], ["Al", "8b", 0.1434, 0.1459, 0.7325], ["Al", "8b", 0.2442, 0.0985, 0.2657], ["O", "4a", 0, 0.1272, 0.6737], ["O", "4a", 0, 0.1987, 0.1328], ["O", "4a", 0, 0.3544, 0.3527], ["O", "4a", 0, 0.4929, 0.1093], ["O", "8b", 0.1271, 0.4358, 0.8562], ["O", "8b", 0.1263, 0.1317, 0.3702], ["O", "8b", 0.1593, 0.1488, 0.9015], ["O", "8b", 0.2152, 0.2766, 0.6656], ["O", "8b", 0.2261, 0.0249, 0.6565]], "relaxed_in": "r²SCAN", "starting_structure": "a measured one from the Crystallography Open Database"}, "ground_state": {"method": "r²SCAN", "program": "dft", "energy_above_hull_meV_per_atom": 0, "magnetic_order": "none"}, "notes_on_the_results": {"notes": ["The bands have a gap of 4.99 eV, against a gap of 4.99 eV without spin–orbit coupling.", "Within 0.3 eV of their bottom, the conduction bands have minima at Γ (one valley).", "The sums count the calculated bands' states within 1.2 eV of the band edges, with BoltzTraP2's limit on the Fermi function's argument (fd._FD_XMAX) set to 60. For the second set, our script finds the mean squared velocity at each energy in bins of 0.005 meV, on up to eight randomly shifted k-meshes.", "BoltzTraP2 interpolated the bands from 198 k-points that symmetry leaves distinct, and misses further points near the edges by about 2 meV. The crystal's lattice planes lie up to 10.3 Å apart, so each k-point near a band edge was put on a line of 12 across the zone, at right angles to those planes. As a check, the sums were repeated with lines of half as many, and with a Fourier series that is smoother from one line to the next, each time with other random shifts. That changes the given tables of Seebeck coefficients and conductivities by 5% or less, with a coefficient's size taken as at least 86 μV/K and at most 500. Any that it changes by over 5%, or doesn't give, is null, as is an axis's coefficient wherever its conductivity is. So is any mass or power factor that rests on one, or itself changes by over 10%, or whose best doping isn't settled.", "A Seebeck coefficient is also null where the Fermi level would lie over 0.5 eV beyond the gap, which wasn't calculated."]}, "run_times": {"this_property": ["r²SCAN+SOC single point with band energies, 4 runs (50 atoms, 16 k-points): from 2.0 min (bands at 28 k-points) to 11 min (bands at 130 k-points) on 16 vCPUs, summing to 20 min.", "BoltzTraP2, band interpolation and Boltzmann transport, 3 runs (50 atoms, 70 bands): from 48 s (142 irreducible k-points) to 54 s (198 irreducible k-points) on 4 vCPUs (AMD EPYC), summing to 2.5 min.", "BoltzTraP2, band interpolation and search for valleys (50 atoms, 70 bands, 74 irreducible k-points): 4 s on 4 vCPUs (AMD EPYC).", "Together these used 5.4 vCPU-hours."]}}